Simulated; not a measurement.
{"formula": "ScZrAu2Ga2", "space_group": "P-6m2", "property": "surface energy and work function", "of": {"face": "(1 0 -1 1)", "terminations": ["half a plane of Au, with Ga at 1.31 Å beneath it as cut", "half a plane of Au, with Zr at 0.19 Å beneath it as cut"]}, "method": {"name": "r²SCAN on a slab", "program": "dft", "known_error": "In our r²SCAN tests, work functions were 0.2 eV too low on average and up to 0.7 (37 faces of 16 crystals), and five elements' mean surface energies within 21% of measurement; compounds' are untested."}, "notes": ["The surface stress is rough: in our test on one face of a metal, it went from 0.8 to 1.9 N/m with the mesh and the thickness.", "The cut leaves half of one plane on each side, and a face that ends in a whole plane can have very different values.", "The cut breaks 10.4 Zr–Au (3.12 Å), 9.0 Sc–Ga (3.17 Å), 7.5 Au–Ga (2.56 Å), 7.5 Sc–Au (2.93 Å), 6.0 Zr–Ga (2.89 Å), 3.0 Sc–Zr (3.34 Å) and 1.5 Au–Au (2.99 Å) bonds per nm², for the two new faces together.", "The slab's two sides differ, so its energy and stress are their means, and any pair of numbers is in the order of the terminations.", "The slab is bare and stoichiometric. A learned potential (PET-OMat) chose its cut and starting positions, from which r²SCAN relaxed it, with its middle held. A reconstruction may have been missed, and no other thickness was tried.", "The values leave out spin–orbit coupling."], "structure": {"cell": {"a": 4.368, "c": 6.674}, "sites": [["Sc", "1a", 0, 0, 0], ["Zr", "1b", 0, 0, 0.5], ["Au", "2h", "1/3", "2/3", 0.2239], ["Ga", "2i", "2/3", "1/3", 0.2874]], "relaxed_in": "r²SCAN", "starting_structure": "a calculated one from the Open Quantum Materials Database", "slab": {"atoms": 60, "thickness_A": 16.5, "surface_cell": {"a": 7.98, "b": 8.74, "gamma": 105.9}}}, "values": {"mean_surface_energy_J_per_m2": 1.6, "work_function_eV": [3.89, 3.99], "mean_tensile_surface_stress_averaged_over_directions_N_per_m": 0.5, "outer_atoms_move_out_from_slab_middle_A": [{"Au": -0.34}, {"Au": -0.21}]}, "ground_state": {"method": "r²SCAN", "program": "dft", "energy_above_hull_meV_per_atom": 22, "magnetic_order": "none"}, "notes_on_the_results": {"notes": ["Another cut of this face gives 1.63 J/m², as the mean of its two sides."]}, "run_times": {"this_property": ["The learned potential PET-OMat, first guess at the structure, which DFT may not use (6 atoms): 9 s on 4 vCPUs (AMD EPYC).", "The learned potential PET-OMat, screening and relaxations of candidate slabs, 3 runs (at most 112 atoms): from 45 s (1 face) to 3.8 min (12 faces) on 16 vCPUs, summing to 5.8 min.", "r²SCAN relaxation in a fixed cell, 6 runs (cell with vacuum): from 10 s (12 atoms, 81 k-points, 4 steps) to 7.2 min (60 atoms, 25 k-points, 6 steps) on 16 vCPUs (Intel Xeon), summing to 15 min.", "r²SCAN single point, 4 runs: from 32 s (6 atoms, 1,690 k-points) to 2.6 min (6 atoms, 1,820 k-points) on 4 vCPUs (Intel Xeon), summing to 5.6 min.", "r²SCAN single point, 8 runs: from 45 s (24 atoms, 104 k-points, cell with vacuum) to 4.2 min (60 atoms, 49 k-points, cell with vacuum) on 16 vCPUs (Intel Xeon), summing to 14 min.", "Together these used 9.7 vCPU-hours.", "These runs were for 6 cuts of its faces together."]}}